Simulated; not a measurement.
{"formula": "RbNaZn3O4", "space_group": "Cm", "property": "relaxed structure and formation energy", "method": {"name": "r²SCAN", "program": "dft", "known_error": "On oxides and halides in our tests, it missed measured formation enthalpies by 0.07 eV per atom and volumes by 1% on average. Its competing phases and elements may have used any of our builds. Put on one zero, their energies agreed within 0.13 meV per atom in nine of ten, but about one magnetic run in fifty ended in another state."}, "notes": ["A learned potential took the relaxation's first steps, and DFT finished it. No distortion of lower symmetry was looked for, except any that an order of spins or orbitals brings, so the crystal may be unstable against one.", "The hull is built from a list of measured and predicted phases of these elements, in the same method. Most of those were relaxed by a learned potential and then loosely by DFT, which in a few left the potential's cell as it was.", "A label such as Zn1 counts that element's sites, in the structure's order.", "The formation energy is relative to bcc Rb, bcc Na, hcp Zn and O₂ molecules.", "Our list of phases has no other structure of this formula, so none was compared.", "The gap of an oxide of Zn, Cd, In or tetravalent Sn in r²SCAN is often half the real one."], "structure": {"cell": {"a": 11.837, "b": 3.419, "c": 8.346, "beta": 133.16}, "sites": [["Rb", "2a", 0, 0, 0], ["Na", "2a", 0.3817, 0, 0.5538], ["Zn", "2a", 0.1949, 0, 0.8325], ["Zn", "2a", 0.6376, 0, 0.4485], ["Zn", "2a", 0.8178, 0, 0.1997], ["O", "2a", 0.2142, 0, 0.6226], ["O", "2a", 0.4068, 0, 0.1977], ["O", "2a", 0.6331, 0, 0.8657], ["O", "2a", 0.7418, 0, 0.3393]], "relaxed_in": "r²SCAN", "before_relaxation": {"source": "a calculated one, made by putting other elements into a structure from the Materials Project or the Crystallography Open Database and relaxing it with the learned potential PET-OMat", "space_group": "Cm", "cell": {"a": 12.082, "b": 3.478, "c": 8.477, "beta": 133.23}, "sites": [["Rb", "2a", 0, 0, 0], ["Na", "2a", 0.3788, 0, 0.548], ["Zn", "2a", 0.1921, 0, 0.8274], ["Zn", "2a", 0.6365, 0, 0.447], ["Zn", "2a", 0.815, 0, 0.196], ["O", "2a", 0.2151, 0, 0.6221], ["O", "2a", 0.406, 0, 0.199], ["O", "2a", 0.6308, 0, 0.8612], ["O", "2a", 0.7387, 0, 0.3351]]}}, "values": {"formation_energy_eV_per_atom": -1.569, "energy_above_hull_meV_per_atom": 8, "cohesive_energy_eV_per_atom": 3.53, "band_gap_eV": 1.79, "gap_is_direct": true, "least_direct_gap_eV": 1.79, "density_g_per_cm3": 4.97, "volume_Å3_per_atom": 13.69, "magnetic_order": "none", "dimensions_of_bonding": 3, "is_polar": true, "nearest_neighbours_Å": {"Zn–O": 1.9, "Na–O": 2.19, "Rb–O": 2.84}, "neighbours": {"Rb": "8 O at 2.84 to 3.12 Å [RbO₈ cube; 1 more O at 3.67 Å]", "Na": "4 O (2 at 2.19, 1 at 2.24 and 1 at 2.41 Å) [NaO₄, with angles of 85, 102, 112 and 127°; 1 more O at 3.18 Å]", "Zn1": "4 O (1 at 1.92, 2 at 1.95 and 1 at 2.26 Å) [ZnO₄, with angles of 89, 115, 121 and 122°]", "Zn2 and Zn3": "4 O at 1.90 to 2.05 Å [ZnO₄, with angles of 94 to 118°]", "O1 and O3": "3 Zn at 1.92 to 2.05 Å, 1 Na at 2.24 to 2.41 Å and 2 Rb at 3.01 to 3.12 Å", "O2": "4 Zn (3 at 2.01 and 1 at 2.26 Å) and 2 Rb at 3.06 Å", "O4": "2 Zn at 1.90 and 1.97 Å (173° apart), 2 Na at 2.19 Å and 2 Rb at 2.84 Å"}, "shortest_distances_of_other_pairs_Å": {"Zn–Zn": 2.89, "Na–Zn": 2.93, "Rb–Zn": 3.32, "Rb–Na": 3.41, "Rb–Rb": 3.42, "Na–Na": 3.42}, "lowest_mixture_of_other_formulas": [{"formula": "Rb2Zn3O4", "space_group": "C2/c", "share_of_atoms": 0.5, "formation_energy_eV_per_atom": -1.559, "structure_is_from": "the Materials Project"}, {"formula": "Na2Zn2O3", "space_group": "P4_32_12", "share_of_atoms": 0.389, "formation_energy_eV_per_atom": -1.585, "structure_is_from": "the Materials Project"}, {"formula": "ZnO", "space_group": "P6_3mc", "share_of_atoms": 0.111, "formation_energy_eV_per_atom": -1.636, "structure_is_from": "the Materials Project"}], "energy_above_that_mixture_meV_per_atom": 8}, "notes_on_the_results": {"notes": ["Through its 4 O, Na shares edges with 2 Zn, and corners with 2 Na (Na–O–Na 102°) and 6 Zn. Through their 4 O, Zn1 and Zn3 each share edges with 2 Zn, and corners with 3 Na and 5 Zn (Zn–O–Zn 110 to 173°). Through its 4 O, Zn2 shares edges with 2 Na, and corners with 8 Zn (Zn–O–Zn 110 to 173°). That count leaves out Rb.", "No moments survive from a start with parallel spins.", "The band gap is direct, at Γ."]}, "run_times": {"relaxation_and_ground_state": ["r²SCAN single point, 2 runs (9 atoms): 8 s (81 k-points, spin-polarised) and 40 s (375 k-points) on 4 vCPUs (Intel Xeon).", "r²SCAN relaxation (9 atoms, 81 k-points, 5 steps): 7 s on 4 vCPUs (AMD EPYC 9R45).", "r²SCAN single point with band energies, 2 runs (9 atoms, 81 k-points): 9 s (bands at 5 k-points) and 25 s (bands at 147 k-points) on 4 vCPUs (Intel Xeon 6975P-C).", "Together these used 5.9 vCPU-minutes."]}}